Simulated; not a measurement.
{"formula": "Hf2RuAu3", "space_group": "P4mm", "property": "Mössbauer parameters", "of": {"nucleus": "99Ru"}, "method": {"name": "r²SCAN", "program": "dft", "known_error": "In our tests its isomer shifts missed 11 measured ones by 0.06 mm/s on average, of a range of 1.9."}, "notes": ["The parameters are for atoms at rest. Velocities are for the γ ray of 89.4 keV. The coupling is eQVzz, for the excited level's tabulated quadrupole moment Q of +231 mb (Stone, IAEA, INDC(NDS)-0833, 2021).", "The isomer shift is against Ru metal, from the density at the nucleus by a straight line that is fitted to the measured shifts of 11 sites. Four of those are complex ions, which we calculated in salts of our own choice. We haven't compared this nucleus's calculated couplings with measured ones.", "Spin–orbit coupling is left out, which can move the gradients at and beside Hf and Au. In our tests it moved some heavy elements' by next to nothing, and Bi's in Bi₂Se₃ by over half."], "values": {"sites": {"Ru": {"isomer_shift_mm_per_s": -0.45, "quadrupole_coupling_mm_per_s": -1.37, "Vzz_1e21_V_per_m2": -17.6, "asymmetry": 0, "Vzz_axis": "along c (along its bonds to Au and Hf)"}}}, "structure": {"cell": {"a": 3.492, "c": 8.739}, "sites": [["Hf", "1a", 0, 0, 0], ["Hf", "1b", 0.5, 0.5, 0.4775], ["Ru", "1a", 0, 0, 0.3264], ["Au", "1a", 0, 0, 0.6557], ["Au", "1b", 0.5, 0.5, 0.1538], ["Au", "1b", 0.5, 0.5, 0.828]], "relaxed_in": "r²SCAN", "starting_structure": "a calculated one from the Open Quantum Materials Database"}, "ground_state": {"method": "r²SCAN", "program": "dft", "energy_above_hull_meV_per_atom": 56, "magnetic_order": "none"}, "notes_on_the_results": {"notes": ["By Löwdin's projections, Ru's d orbitals hold 7.52 electrons, and dxy + dx²−y² − (dxz + dyz)/2 − dz² is −0.32, with z along the axis of Vzz. These counts move charge from anions to cations, so they compare only between sites with like neighbours, and to about 0.03 electron. A positive imbalance makes Vzz more positive, but uneven p orbitals, which aren't counted, often outweigh it."]}, "run_times": {"this_property": ["r²SCAN single point with electric field gradients (6 atoms, 3,888 k-points): 30 s on 16 vCPUs (AMD EPYC).", "r²SCAN single point with electric field gradients (6 atoms, 1,620 k-points): 59 s on 4 vCPUs (AMD EPYC).", "r²SCAN single point (6 atoms, 784 k-points): 43 s on 4 vCPUs (AMD EPYC).", "Together these used 15 vCPU-minutes."]}}